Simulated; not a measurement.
{"formula": "NbAsO4", "space_group": "Pna2_1", "property": "spin–orbit splittings at the band edges", "method": {"name": "r²SCAN with spin–orbit coupling", "program": "dft", "known_error": "In our tests on 11 semiconductors with no atom heavier than tellurium, r²SCAN's split-off energies were typically 5% under the measured ones (in Carrier and Wei, arXiv:cond-mat/0403409), while its gaps are usually too narrow, and its spin splittings have had only one test against measurement (Sakano et al., arXiv:1205.3005)."}, "notes": ["The bands, and so the gap, were made self-consistent with spin–orbit coupling, with no atom moved.", "Coordinates of k are in the reciprocal axes of the conventional cell.", "The remaining notes are on the crystal's structure and ground state.", "In a wide-gap oxide of Ti, V, Nb, Ta, Mo or W, the gap in r²SCAN is typically 0 to 15% below the measured edge of absorption, by our tests."], "values": {"r²SCAN_gap_without_the_coupling_eV": 3.27, "r²SCAN_gap_with_the_coupling_eV": 3.24, "valence_top_at": "Γ", "conduction_bottom_at": "near k = (0.17, 0.5, 0.25)", "valence_spin_splitting_meV": 0, "valence_spin_splitting_coefficient_α_eV_Å": "under 0.05", "conduction_spin_splitting_meV": 61}, "structure": {"cell": {"a": 5.477, "b": 4.931, "c": 11.917}, "sites": [["Nb", "4a", 0.1024, 0.0183, 0], ["As", "4a", 0.0766, 0.4097, 0.2519], ["O", "4a", 0.0895, 0.708, 0.4363], ["O", "4a", 0.1422, 0.2236, 0.5329], ["O", "4a", 0.1388, 0.8235, 0.8294], ["O", "4a", 0.1524, 0.1652, 0.1487]], "relaxed_in": "r²SCAN", "starting_structure": "a calculated one from the Materials Project"}, "ground_state": {"method": "r²SCAN", "program": "dft", "energy_above_hull_meV_per_atom": 32, "magnetic_order": "none"}, "notes_on_the_results": {"notes": ["Without the coupling, neither edge is a threefold level that lies clear of the other bands, so no split-off energy is given.", "Spins at the valence edge: the band's two branches lie within 1 meV of each other. Near Γ they have no splitting that is linear in k, or one with a coefficient under 0.05 eV Å. The fit gives about 0.007, which is too small to be resolved here.", "Spins at the conduction edge: the next level's spin isn't opposed to the edge's. The edge and the nearest level with an opposed spin lie 61 meV apart, with their spins along [0 1 0]. The edge is a valley away from the k-points at which time reversal makes them meet, so it has no linear coefficient.", "The remaining notes are on the crystal's structure and ground state.", "Another structure of this formula, one built by analogy with a form of BiNbO₄, in space group P-1, lies 13 meV per atom below the crystal."]}, "run_times": {"this_property": ["r²SCAN+SOC single point with band energies (24 atoms, 36 k-points, with a search for the band edges over many further k-points): 78 s on 16 vCPUs (AMD EPYC)."]}}